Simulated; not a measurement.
{"formula": "FeNiP", "space_group": "P4/nmm", "property": "relaxed structure and formation energy", "method": {"name": "r²SCAN", "program": "dft", "known_error": "On magnetic metals in our tests, it missed measured formation enthalpies by 0.08 eV per atom and volumes by 2% on average. Its competing phases and elements may have used any of our builds. Put on one zero, their energies agreed within 0.13 meV per atom in nine of ten, but about one magnetic run in fifty ended in another state."}, "notes": ["A learned potential took the relaxation's first steps, and DFT finished it. No distortion of lower symmetry was looked for, except any that an order of spins or orbitals brings, so the crystal may be unstable against one.", "The hull is built from a list of measured and predicted phases of these elements, in the same method. Most of those were relaxed by a learned potential and then loosely by DFT, which in a few left the potential's cell as it was.", "In our tests the cohesive energies of 22 transition metals missed by 0.4 eV per atom on average, and a compound carries its elements' errors in proportion.", "The states at the Fermi level are averaged over about 0.1 eV.", "The formation energy is relative to ferromagnetic bcc Fe, ferromagnetic fcc Ni and black P (measured enthalpies usually start from red P or else from white P, which lies higher).", "r²SCAN puts the magnetic metals Cr, Fe and Co too low in energy beside many of their compounds, so one that has been made can seem unstable, most of all where that element is among its competing phases. In our tests, the formation energies of CoSb, Co₂P, Zr₂Co, HfCo₂, FeGe, FeSi and Cr₃Si lay about 0.1 to 0.2 eV per atom above measured ones, but those of Pt's alloys with Cr or Fe (CrPt₃, FePt, FePt₃ and Fe₃Pt) lay about as far below.", "r²SCAN can give a metal moments that are too large, or that the real one lacks, and can choose the wrong order."], "caution": "Some of these results are doubtful; see the notes after them.", "values": {"formation_energy_eV_per_atom": -0.405, "energy_above_hull_meV_per_atom": 31, "cohesive_energy_eV_per_atom": 4.64, "band_gap_eV": 0.0, "states_at_fermi_level_per_eV_per_atom": 0.29, "unenhanced_sommerfeld_coefficient_mJ_per_K2_per_mol_of_atoms": 0.68, "density_g_per_cm3": 7.08, "volume_Å3_per_atom": 11.38, "magnetic_order": "antiferromagnetic", "kind_of_order_is_decided_in_this_method": true, "net_moment_μB_per_formula_unit": 0.0, "dimensions_of_bonding": 3, "is_polar": false, "nearest_neighbours_Å": {"Fe–P": 2.2, "Ni–P": 2.26}, "neighbours": {"Fe": "5 P (1 at 2.20 and 4 at 2.52 Å), 4 Ni at 2.72 Å and 4 Fe at 2.89 Å", "Ni": "4 P at 2.26 Å, 4 Ni at 2.43 Å and 4 Fe at 2.72 Å [NiP₄ tetrahedron, angles 99 to 115°]", "P": "5 Fe (1 at 2.20 and 4 at 2.52 Å) and 4 Ni at 2.26 Å"}, "lowest_mixture_of_other_formulas": [{"formula": "Ni2P", "space_group": "Fm-3m", "share_of_atoms": 0.5, "formation_energy_eV_per_atom": -0.524, "structure_is_from": "Alexandria"}, {"formula": "Fe3P", "space_group": "I-4", "share_of_atoms": 0.333, "formation_energy_eV_per_atom": -0.264, "structure_is_from": "the Materials Project"}, {"formula": "FeP", "space_group": "Pnma", "share_of_atoms": 0.167, "formation_energy_eV_per_atom": -0.45, "structure_is_from": "the Materials Project"}], "energy_above_that_mixture_meV_per_atom": 20}, "structure": {"origin_choice": 2, "cell": {"a": 3.443, "c": 5.761}, "sites": [["Fe", "2c", 0.25, 0.25, 0.3648], ["Ni", "2a", 0.75, 0.25, 0], ["P", "2c", 0.25, 0.25, 0.7468]], "relaxed_in": "r²SCAN", "before_relaxation": {"source": "a calculated one from the Alexandria database", "space_group": "P4/nmm", "origin_choice": 2, "cell": {"a": 3.408, "c": 5.743}, "sites": [["Fe", "2c", 0.25, 0.25, 0.3693], ["Ni", "2a", 0.75, 0.25, 0], ["P", "2c", 0.25, 0.25, 0.7405]]}}, "notes_on_the_results": {"notes": ["Through its 5 P, Fe shares edges with 8 Fe and 4 Ni, and corners with 4 Fe (Fe–P–Fe 150°) and 12 Ni. Through its 4 P, Ni shares edges with 4 Fe and 4 Ni, and corners with 12 Fe and 4 Ni (Ni–P–Ni 99°).", "The crystal lies 31 meV per atom above another structure of this formula, one built by analogy with a form of FeCoP, in space group Pnma. That structure has a formation energy of −0.436 eV per atom and 11.1 Å³ per atom, and is listed with 12 atoms in its primitive cell. On its own mesh of k-points, that structure's gap is zero in r²SCAN (a full calculation may find another magnetic order, and a gap that differs by about 1 eV).", "The Ni₂P in the mixture lies 33 meV per atom below a measured form, which is in space group P-62m (COD 1537576).", "Another structure of this formula, one from the Materials Project in space group P-62m, lies 19 meV per atom below the crystal.", "It has no gap, as the valence and conduction bands overlap, by at least 0.41 eV."]}, "run_times": {"relaxation_and_ground_state": ["The learned potential PET-OMat, first guess at the structure, which DFT may not use (6 atoms): 9 s on 4 vCPUs (AMD EPYC).", "r²SCAN single point, 18 runs: from 4 s (6 atoms, 486 k-points, light settings) to 28 s (12 atoms, 243 k-points, spin-polarised, light settings) on 4 vCPUs, summing to 4.0 min.", "r²SCAN single point, 3 runs (spin-polarised, light settings): from 12 s (12 atoms, 250 k-points) to 29 s (24 atoms, 128 k-points) on 16 vCPUs (Intel Xeon), summing to 54 s.", "r²SCAN relaxation, 3 runs (spin-polarised): from 15 s (6 atoms, 576 k-points, 7 steps) to 22 s (12 atoms, 288 k-points, 7 steps) on 16 vCPUs (Intel Xeon), summing to 55 s.", "r²SCAN single point with band energies, 2 runs (6 atoms, 1,176 k-points, spin-polarised): 19 s (bands at 288 k-points) and 35 s (bands at 878 k-points) on 16 vCPUs (Intel Xeon).", "r²SCAN single point with band energies (6 atoms, 1,176 k-points, bands at 13 k-points, spin-polarised): 15 s on 4 vCPUs (AMD EPYC).", "Together these used 61 vCPU-minutes."]}}